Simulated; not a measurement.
{"formula": "WNi3Pt4", "space_group": "I4/mmm", "property": "relaxed structure and formation energy", "method": {"name": "r²SCAN", "program": "dft", "known_error": "On magnetic metals in our tests, it missed measured formation enthalpies by 0.08 eV per atom and volumes by 2% on average. Its competing phases and elements may have used any of our builds. Put on one zero, their energies agreed within 0.13 meV per atom in nine of ten, but about one magnetic run in fifty ended in another state."}, "notes": ["A learned potential took the relaxation's first steps, and DFT finished it. No distortion of lower symmetry was looked for, except any that an order of spins or orbitals brings, so the crystal may be unstable against one.", "The values with spin–orbit coupling rest on a further run, with no atom moved and the spins started along c. All the others leave it out.", "The hull is built from a list of measured and predicted phases of these elements, in the same method. Most of those were relaxed by a learned potential and then loosely by DFT, which in a few left the potential's cell as it was.", "In our tests the cohesive energies of 22 transition metals missed by 0.4 eV per atom on average, and a compound carries its elements' errors in proportion.", "The states at the Fermi level are averaged over about 0.1 eV.", "A label such as Ni1 counts that element's sites, in the structure's order.", "The formation energy is relative to bcc W, ferromagnetic fcc Ni and fcc Pt.", "Our list of phases has no other structure of this formula, so none was compared.", "r²SCAN can give a metal moments that are too large, or that the real one lacks, and can choose the wrong order."], "caution": "Some of these results are doubtful; see the notes after them.", "values": {"formation_energy_eV_per_atom": -0.167, "energy_above_hull_meV_per_atom": 42, "cohesive_energy_eV_per_atom": 5.75, "band_gap_eV": 0.0, "states_at_fermi_level_per_eV_per_atom": 0.99, "unenhanced_sommerfeld_coefficient_mJ_per_K2_per_mol_of_atoms": 2.34, "density_g_per_cm3": 17.33, "volume_Å3_per_atom": 13.66, "magnetic_order": "antiferromagnetic", "kind_of_order_is_decided_in_this_method": false, "net_moment_μB_per_formula_unit": 0.0, "formation_energy_with_spin_orbit_eV_per_atom": -0.162, "band_gap_with_spin_orbit_eV": 0.0, "states_at_fermi_level_with_spin_orbit_per_eV_per_atom": 0.93, "dimensions_of_bonding": 3, "is_polar": false, "nearest_neighbours_Å": {"Ni–Pt": 2.63, "W–Pt": 2.67}, "neighbours": {"W": "8 Pt at 2.67 Å and 4 Ni at 2.72 Å [cuboctahedron]", "Ni1": "8 Pt at 2.67 Å and 4 W at 2.72 Å [cuboctahedron]", "Ni2": "8 Pt (4 at 2.63 and 4 at 2.71 Å) and 4 Ni at 2.72 Å [cuboctahedron]", "Pt": "6 Ni (2 at 2.63, 2 at 2.67 and 2 at 2.71 Å), 2 W at 2.67 Å and 4 Pt at 2.72 Å [cuboctahedron]"}, "shortest_distances_of_other_pairs_Å": {"W–W": 3.84}, "lowest_mixture_of_other_formulas": [{"formula": "WNi5Pt6", "space_group": "Immm", "share_of_atoms": 0.643, "formation_energy_eV_per_atom": -0.189, "structure_is_from": "Alexandria"}, {"formula": "WPt2", "space_group": "Immm", "share_of_atoms": 0.214, "formation_energy_eV_per_atom": -0.348, "structure_is_from": "the Materials Project"}, {"formula": "Ni3Pt", "space_group": "Pm-3m", "share_of_atoms": 0.143, "formation_energy_eV_per_atom": -0.09, "structure_is_from": "the Materials Project"}], "energy_above_that_mixture_meV_per_atom": 42}, "structure": {"cell": {"a": 3.842, "c": 14.803}, "sites": [["W", "2a", 0, 0, 0], ["Ni", "2b", 0, 0, 0.5], ["Ni", "4e", 0, 0, 0.2536], ["Pt", "8g", 0, 0.5, 0.1249]], "relaxed_in": "r²SCAN", "before_relaxation": {"source": "a calculated one from the Alexandria database", "space_group": "I4/mmm", "cell": {"a": 3.877, "c": 14.895}, "sites": [["W", "2a", 0, 0, 0], ["Ni", "2b", 0, 0, 0.5], ["Ni", "4e", 0, 0, 0.2528], ["Pt", "8g", 0, 0.5, 0.1251]]}}, "notes_on_the_results": {"notes": ["The magnetic order is undecided, since the lowest states are too close to rank with confidence."]}, "run_times": {"relaxation_and_ground_state": ["The learned potential PET-OMat, first guess at the structure, which DFT may not use (8 atoms): 9 s on 4 vCPUs (AMD EPYC).", "r²SCAN single point, 12 runs: from 8 s (8 atoms, 400 k-points, light settings) to 49 s (16 atoms, 196 k-points, spin-polarised, light settings) on 4 vCPUs (AMD EPYC), summing to 4.7 min.", "r²SCAN single point, 7 runs (spin-polarised): from 10 s (16 atoms, 200 k-points, light settings) to 73 s (32 atoms, 128 k-points, light settings) on 16 vCPUs (AMD EPYC), summing to 3.9 min.", "r²SCAN relaxation, 2 runs (spin-polarised, 4 steps): 10 s (8 atoms, 400 k-points) and 25 s (16 atoms, 200 k-points) on 16 vCPUs (AMD EPYC).", "r²SCAN single point with band energies (16 atoms, 400 k-points, bands at 111 k-points, spin-polarised): 39 s on 16 vCPUs (AMD EPYC).", "r²SCAN single point with density of states (16 atoms, 98 k-points, 784-point k-mesh for the density of states, spin-polarised): 23 s on 16 vCPUs (AMD EPYC).", "r²SCAN+SOC single point with density of states (16 atoms, 98 k-points, 784-point k-mesh for the density of states): 72 s on 16 vCPUs (AMD EPYC).", "Together these used 2.1 vCPU-hours."]}}